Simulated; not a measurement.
{"formula": "La3GaAl3", "space_group": "C2/m", "property": "orbital make-up of the electronic states", "method": {"name": "r²SCAN, with Löwdin's projections of the states", "program": "our DFT code", "known_error": "In our tests on 61 crystals, our DFT code and VASP agreed within 0.05 eV on a centre and 1 point on a share nine times in ten, but another choice of orbitals often changes a share by 10 to 60% of itself, and typically moves a centre by 0.1 eV, or by 0.3 for an early metal's d and 0.7 for a metal's p."}, "notes": ["Our DFT code projects the states on free atoms' orbitals, made orthogonal by Löwdin's method, and our own script averages over energy, so counts and shares are approximate.", "A shell's centre is the mean energy of the middle 80% of its filled states, over all its element's atoms, and its marks are the means around their 10% and 90% points. Its count includes its share of the bonds, so a formally empty shell has one too.", "Energies are from the Fermi level, and states are counted down to −12 eV, or −17 for La 5d, Ga 4s, Ga 4p and Al 3p. A shell may have gaps between its marks, so its centre is a mean and needn't be a level. Weight in a distant band can pull a mark far out, and the centre too.", "Densities of states are of both spins, and are converged to about 5%, except beside narrow peaks and in dips. Those at the Fermi level are averaged over about 0.1 eV, so beside a steep edge they take in its tail.", "The rest of the states lies in shells that aren't named, such as most elements' outer s, or in no orbital, as between the atoms. Most metals' empty p shells aren't projected on, so their neighbours' counts and shares take in part of that weight.", "The d shell of La is wide enough to take in part of the neighbours' states, so its weight in the filled states and at the Fermi level can be too high.", "The f shell of La is empty in the free atom, so its count is mixed in from other states, and its weight in the filled states and at the Fermi level depends much on the projection."], "caution": "The crystal's structure or ground state is in some doubt; see the notes after the results.", "structure": {"cell": {"a": 11.356, "b": 4.664, "c": 15.053, "beta": 109.66}, "sites": [["La", "4i", 0.0387, 0, 0.384], ["La", "4i", 0.0989, 0, 0.9164], ["La", "4i", 0.2502, 0, 0.2226], ["Ga", "4i", 0.2539, 0, 0.6076], ["Al", "4i", 0.3643, 0, 0.4599], ["Al", "4i", 0.396, 0, 0.9261], ["Al", "4i", 0.4492, 0, 0.7643]], "relaxed_in": "r²SCAN", "starting_structure": "a calculated one from the Alexandria database"}, "values": {"filled_shells": {"La 5d": {"electrons_per_atom": 2.2, "centre_eV": -1.51, "lower_mark_eV": -5.1, "upper_mark_eV": -0.2}, "La 4f": {"electrons_per_atom": 0.1, "centre_eV": -1.11, "lower_mark_eV": -3.7, "upper_mark_eV": -0.2}, "Ga 4s": {"electrons_per_atom": 1.1, "centre_eV": -6.63, "lower_mark_eV": -8.2, "upper_mark_eV": -3.2}, "Ga 4p": {"electrons_per_atom": 2.2, "centre_eV": -2.52, "lower_mark_eV": -5.6, "upper_mark_eV": -0.8}, "Al 3p": {"electrons_per_atom": 2.1, "centre_eV": -1.8, "lower_mark_eV": -5.5, "upper_mark_eV": -0.4}}, "states_at_the_fermi_level_per_eV_per_atom": 0.51, "mean_states_per_eV_per_atom_in_ranges_from_the_fermi_level": {"−1.5 to 0 eV": 0.82, "−0.3 to 0 eV": 0.75, "0 to 0.3 eV": 0.51, "0 to 1.5 eV": 0.74}, "shares_at_the_fermi_level_percent": {"La 5d": 61, "Al 3p": 22, "La 4f": 5, "Ga 4p": 4, "Ga 4s": 1, "the rest": 8}, "states_at_the_fermi_level_per_eV_per_atom_of_its_element": {"La 5d": 0.72, "La 4f": 0.057, "Ga 4s": 0.019, "Ga 4p": 0.15, "Al 3p": 0.26}}, "ground_state": {"method": "r²SCAN", "program": "our DFT code", "energy_above_hull_meV_per_atom": 60, "magnetic_order": "ferromagnetic", "kind_of_order_is_decided_in_this_method": false}, "notes_on_the_results": {"notes": ["Within 1.5 eV of the Fermi level the density of states, per eV and atom and averaged over about 0.1 eV, is highest (0.96) at −0.45 eV. It stays above half of that from −2.18 to +0.03 eV, which reaches beyond those 1.5 eV. Within 1.5 eV of the Fermi level it is lowest (0.44) at +0.10 eV.", "The remaining notes are on the crystal's structure and ground state.", "The magnetic order is undecided, since the lowest states are too close to rank with confidence. DFT often gives a metal weak moments that the real one lacks, so this one's may not be real."]}, "run_times": {"this_property": ["Our DFT code, r²SCAN single point with density of states (14 atoms, 8×8×8 k-mesh, 16×16×16 k-mesh for the density of states, spin-polarised): 8.3 min on 16 vCPUs (AMD EPYC)."]}}